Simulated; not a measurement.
{"film": "amorphous In–Ga oxide (In:Ga = 1:1)", "defect": "an oxygen vacancy", "method": "Plane-wave PAW DFT in VASP 6.6.1, with the potentials In_d, Ga_d_GW, Zn, O and H, at 450 eV, in a periodic amorphous cell of about 72 metal atoms, made self-consistent at the one k-point (¼, ¼, ¼). Each run begins with a rough one in PBEsol, which in a charged cell gives a BRMIX warning, as it starts from neutral atoms. Every run is a single point at a structure that r²SCAN relaxed in our DFT code, in a cell that a learned potential had quenched. A defect's structure is a minimum from a search about one site. It needn't be the lowest there, nor its charge the stable one. The cell has one defect for about 100 O, and a uniform background cancels any charge. Its O are matched to the perfect film's by the least movement, which also names any vacant site, and a distance from the defect is from the nearest of that site and its H. The O K edge is the absorption of X-rays by one O's 1s electron, in the dipole approximation, as the mean of three polarisations. The cell is made self-consistent, without spin, with a whole 1s electron or half of one taken from that O and from the cell, in the meta-GGA r²SCAN or LAK. With that density held, the empty levels are found at four special k-points. A line's energy is its level, plus the cost in total energy of the whole hole in the same functional, plus one constant for each method, which puts crystalline ZnO's highest peak at 537.6 eV, the median of seven published spectra, which span 1.1 eV. Lines are Gaussians, 1 eV wide at half height, and there are no vibrations or excitations of a second electron. Everything is for 528 to 548 eV. The edge is where the cross-section first reaches 0.25 Mb, the mean energy is weighted by it, and a peak is a maximum that stands out by 3% of the highest. An initial-state shift is the depth of r²SCAN's 1s level with no hole, less the mean in the perfect cell. For that, the levels of the half of the atoms that lie furthest from the defect are aligned with the perfect cell's. The O is the hydroxyl's, or at a vacancy the one within 4 Å whose level the vacancy changes most, up or down. It's compared with the O at the same site of the perfect film. A film's spectrum would be the mean over all its O. In, Ga and Zn count as bonded to O within 2.65, 2.35 and 2.5 Å, and to H within 2.45, 2.2 and 2.25, and H to O within 1.3.", "film's_making": "The film is modelled by 8 cubic, periodic and stoichiometric cells of 180 atoms, with no surface and no hydrogen of their own. A learned potential cooled each from a melt, at 10 K/ps from 1,900 to 700 K, at no pressure. r²SCAN relaxed the cells to zero pressure, though a cube keeps a shear stress of about 1 GPa, and aged them: it put a vacancy (neutral, and +2) or a proton at each O, or a hydride beside each metal atom, relaxed, undid that and relaxed again, and kept any form that was over 0.04 eV lower with no O–O or metal–metal bond. A wider search can still find lower ones. A sputtered or ALD film isn't made so, and its structure may differ.", "known_errors": "At three sites in r²SCAN with a whole hole, a 3×3×3 mesh in place of the four k-points changed the cross-section by 1% on average, and moved the edge and peaks by at most 0.1 eV, though a faint peak can come or go. No larger cell was tried, and no second code has repeated a spectrum.", "lab_check": "Six measured peaks of crystalline β-Ga₂O₃, In₂O₃ and Mg(OH)₂ were compared with our nearest ones. On the scale that we had fixed beforehand, from the highest peaks of ZnO and MgO, r²SCAN's with a whole hole were 1.0 eV off on average, or 30% of the peaks' spacing, which misses our bar of 15%. That matched different peaks of MgO, so after seeing the spectra we set the scale here on ZnO alone. On it the miss is 0.5 eV (15%) with a whole hole in either functional, which is no fresh test. Half a hole does as well on the oxides, but gives no separate first peak in the hydroxide. The heights weren't checked, and we found no measured spectrum of a film like these or of a defect.", "series": "O K edges: oxygen vacancies in amorphous In–Ga oxide (In:Ga = 1:1)", "cell": {"name": "cell 1, site 140", "atoms_with_no_defect": "In36 Ga36 O108", "side_Å": 13.14, "film's_density_g/cm³": 6.02}, "charge": "0", "metals_about_the_vacant_site_in_the_perfect_film": "InGa2", "atoms_within_4_Å_of_the_defect_or_described_below,_by_their_numbers_in_this_cell,_xyz_in_Å": "the vacant site: 0.00 0.00 0.00; Ga 47: 1.25 -1.00 0.09; In 24: 0.47 1.56 -0.24; O 174: -1.97 0.55 -1.03; O 125: -0.07 -0.48 2.54; Ga 54: -2.32 -1.23 -0.71; O 91: 0.48 -2.61 0.70; O 119: 1.49 -1.55 -1.83; O 176: 0.65 1.35 -2.42; O 133: -0.11 2.49 1.68; O 113: -2.23 -1.83 0.97; Ga 52: -0.90 1.14 2.68; O 158: 2.81 1.10 -0.50; O 123: -1.47 -1.71 -2.26; In 22: -1.00 0.25 -3.06; Ga 44: -0.73 -2.28 2.25; O 150: 2.90 -1.37 0.86; O 118: -1.06 3.08 -0.83; In 20: 2.54 0.35 -2.54; O 168: -2.71 1.03 2.24; Ga 65: -2.99 2.08 -1.05", "about_this_form": ["In r²SCAN this form's highest filled level lies 0.3 to 0.7 eV under the conduction edge. "], "O": "atom 150", "is": "the most changed O within 4 Å", "neighbours_(and_how_many_O_each_metal_has)": "Ga at 1.86 Å (3 O), Ga at 1.94 Å (5 O), In at 2.07 Å (7 O)", "from_the_defect_Å": 3.32, "in_the_perfect_film": "Ga at 1.80 Å (4 O), Ga at 1.96 Å (5 O), In at 2.05 Å (7 O)", "moved_from_there_Å": 0.08, "initial-state_shift_in_r²SCAN_eV": -0.88, "of_which_the_change_from_the_perfect_film_eV": -0.38, "absorption_in_the_perfect_film": {"cross-section_in_Mb_at_every_0.5_eV_from_528_eV": {"r²SCAN, whole hole": "0.00 0.00 0.00 0.00 0.00 0.01 0.04 0.08 0.14 0.30 0.63 1.02 1.07 0.90 0.80 0.65 0.55 0.62 0.66 0.60 0.55 0.57 0.59 0.60 0.70 0.79 0.80 0.75 0.64 0.52 0.44 0.43 0.45 0.46 0.44 0.42 0.43 0.42 0.38 0.34 0.33", "r²SCAN, half a hole": "0.00 0.00 0.00 0.00 0.01 0.03 0.06 0.09 0.15 0.27 0.50 0.81 0.95 1.01 1.00 0.79 0.64 0.70 0.77 0.71 0.61 0.59 0.58 0.64 0.77 0.89 1.02 1.01 0.87 0.69 0.57 0.53 0.56 0.54 0.51 0.53 0.53 0.48 0.44 0.41 0.39", "LAK, whole hole": "0.00 0.00 0.00 0.00 0.00 0.01 0.04 0.08 0.15 0.31 0.64 1.03 1.06 0.89 0.78 0.62 0.54 0.62 0.63 0.55 0.51 0.54 0.56 0.57 0.67 0.76 0.75 0.70 0.62 0.53 0.45 0.43 0.44 0.45 0.42 0.41 0.41 0.41 0.37 0.34 0.32"}, "peaks_in_eV_(and_Mb)": {"r²SCAN, whole hole": "533.8 (1.10), 536.9 (0.67), 540.8 (0.80)", "r²SCAN, half a hole": "534.7 (1.03), 537.0 (0.77), 541.2 (1.04), 544.1 (0.56)", "LAK, whole hole": "533.8 (1.10), 536.8 (0.64), 540.7 (0.76)"}, "edge_eV": {"r²SCAN, whole hole": 532.38, "r²SCAN, half a hole": 532.45, "LAK, whole hole": 532.36}, "mean_energy_eV": {"r²SCAN, whole hole": 539.12, "r²SCAN, half a hole": 539.47, "LAK, whole hole": 539.09}}, "absorption_with_the_defect": {"cross-section_in_Mb_at_every_0.5_eV_from_528_eV": {"r²SCAN, whole hole": "0.00 0.00 0.00 0.00 0.02 0.04 0.07 0.12 0.25 0.52 0.73 0.70 0.70 0.68 0.57 0.52 0.60 0.74 0.74 0.66 0.62 0.63 0.72 0.93 0.99 0.91 0.80 0.66 0.57 0.48 0.43 0.41 0.41 0.40 0.37 0.38 0.38 0.34 0.31 0.29 0.29", "r²SCAN, half a hole": "0.00 0.00 0.01 0.02 0.05 0.07 0.10 0.16 0.32 0.54 0.62 0.68 0.78 0.71 0.56 0.54 0.70 0.81 0.75 0.64 0.59 0.62 0.80 1.00 1.11 1.18 1.11 0.96 0.76 0.60 0.55 0.56 0.53 0.49 0.48 0.48 0.44 0.40 0.37 0.35 0.33", "LAK, whole hole": "0.00 0.00 0.00 0.01 0.02 0.04 0.07 0.12 0.25 0.52 0.72 0.71 0.72 0.67 0.54 0.50 0.60 0.72 0.70 0.61 0.59 0.60 0.70 0.90 0.96 0.87 0.76 0.64 0.57 0.49 0.43 0.41 0.40 0.38 0.37 0.38 0.36 0.32 0.30 0.28 0.28"}, "peaks_in_eV_(and_Mb)": {"r²SCAN, whole hole": "533.1 (0.74), 536.7 (0.76), 539.8 (0.99)", "r²SCAN, half a hole": "534.0 (0.78), 536.5 (0.81), 540.5 (1.18)", "LAK, whole hole": "533.1 (0.73), 536.7 (0.73), 539.9 (0.96)"}, "edge_eV": {"r²SCAN, whole hole": 531.99, "r²SCAN, half a hole": 531.81, "LAK, whole hole": 532.0}, "mean_energy_eV": {"r²SCAN, whole hole": 539.03, "r²SCAN, half a hole": 539.32, "LAK, whole hole": 539.0}}, "change_from_the_perfect_film_eV": {"edge": {"r²SCAN, whole hole": -0.39, "r²SCAN, half a hole": -0.64, "LAK, whole hole": -0.36}, "mean energy": {"r²SCAN, whole hole": -0.1, "r²SCAN, half a hole": -0.16, "LAK, whole hole": -0.09}}, "run_times": ["r²SCAN ground state, with core levels and field gradients, in VASP, 2 runs (179 to 180 atoms): 802 to 832 s each on 16 vCPUs (AMD EPYC, Intel Xeon).", "r²SCAN single point with a core hole, and its absorption at that density, in VASP, 2 runs (179 to 180 atoms): 2,204 to 3,026 s each on 16 vCPUs (AMD EPYC, Intel Xeon).", "r²SCAN single point with half a core hole, and its absorption at that density, in VASP, 2 runs (179 to 180 atoms): 1,604 to 2,827 s each on 16 vCPUs (AMD EPYC, Intel Xeon).", "LAK single point with a core hole, and its absorption at that density, in VASP, 2 runs (179 to 180 atoms): 1,868 to 2,767 s each on 16 vCPUs (AMD EPYC, Intel Xeon).", "LAK ground state, with core levels and field gradients, in VASP, 2 runs (179 to 180 atoms): 1,066 to 1,675 s each on 16 vCPUs (AMD EPYC)."]}